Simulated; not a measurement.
{"formula": "Er(SeO3)Cl", "space_group": "Pnma", "property": "surface energy and band edges", "of": {"face": "(1 0 1)", "termination": "O (out of SeO), with Se (out of SeO) at 0.83 Å and Cl at 1.06 Å beneath it as cut"}, "method": {"name": "r²SCAN on a slab, with HSE06 for the band edges that are marked so", "program": "our DFT code", "known_error": "In our tests on ten faces, ionisation energies were on average 0.4 eV off in HSE06 and 0.8 in r²SCAN, and up to 1.1 and 1.7 too low (MgO), and seven faces' affinities 0.3 and 0.4 eV off on average, and up to 0.9 and 1.2; the surface energy is untested."}, "notes": ["The band edges are the crystal's own, and leave out the face's states in the gap.", "The cut isn't flat, but goes round some atoms.", "The cut breaks 2.6 Er–Cl (2.72 Å) and 2.6 Er–O (2.17 Å) bonds per nm², for the two new faces together.", "The band edges leave out the 4f levels of Er, which may really lie in the gap and set the ionisation energy or the affinity.", "The slab is bare and stoichiometric. A learned potential (PET-OMat) chose its cut and starting positions, from which r²SCAN relaxed it, with its middle held. A reconstruction may have been missed.", "The remaining notes are on the crystal's structure and ground state.", "Er is calculated as trivalent, with its 4f electrons held in the core, so their moment and levels are left out. Its PAW file is pslibrary's, regenerated with an added f projector that was set by agreement with VASP.", "The gap in r²SCAN is usually too narrow, but the 4f levels that are left out, above all Pr's and Tb's, can really lie inside a wide gap, and make the real one narrower still."], "structure": {"cell": {"a": 7.248, "b": 6.869, "c": 8.715}, "sites": [["Er", "4c", 0.1014, 0.25, 0.0386], ["Se", "4c", 0.2107, 0.25, 0.6331], ["Cl", "4c", 0.4332, 0.25, 0.1856], ["O", "4c", 0.2501, 0.25, 0.8222], ["O", "8d", 0.1397, 0.572, 0.0693]], "relaxed_in": "r²SCAN", "starting_structure": "a measured one from the Crystallography Open Database", "slab": {"atoms": 72, "thickness_A": 16.7, "surface_cell": {"a": 6.87, "b": 11.34, "gamma": 90.0}}}, "values": {"surface_energy_J_per_m2": 0.54, "ionisation_energy_eV": 8.0, "electron_affinity_eV": 3.01, "ionisation_energy_hse06_eV": 8.63, "electron_affinity_hse06_eV": 2.61, "gap_at_face_eV": 4.22, "filled_surface_states_above_valence_top_eV": 0.76, "tensile_surface_stress_averaged_over_directions_N_per_m": 0.8, "outer_atoms_move_out_from_slab_middle_A": {"O": -0.09}}, "ground_state": {"method": "r²SCAN", "program": "our DFT code", "energy_above_hull_meV_per_atom": 0, "magnetic_order_without_4f_moments": "none"}, "run_times": {"this_property": ["The learned potential PET-OMat, first guess at the structure, which DFT may not use (24 atoms): 7 s on 4 vCPUs (Intel Xeon).", "The learned potential PET-OMat, screening and relaxations of candidate slabs, 3 runs (at most 128 atoms): from 2.6 min (1 face) to 13 min (13 faces) on 16 vCPUs, summing to 19 min.", "Our DFT code, r²SCAN relaxation in a fixed cell, 6 runs (cell with vacuum): from 22 s (48 atoms, 6 k-points, 6 steps) to 81 s (48 atoms, 6 k-points, 7 steps) on 16 vCPUs, summing to 5.2 min.", "Our DFT code, r²SCAN single point, 7 runs (cell with vacuum): from 10 s (48 atoms, 9 k-points) to 30 s (48 atoms, 6 k-points) on 16 vCPUs, summing to 2.2 min.", "Our DFT code, r²SCAN single point, 5 runs: from 15 s (24 atoms, 3×3×3 k-mesh) to 35 s (48 atoms, 4 k-points, cell with vacuum) on 4 vCPUs, summing to 2.0 min.", "Our DFT code, r²SCAN single point with band energies, 3 runs (72 atoms, cell with vacuum): from 59 s (6 k-points, bands at 14 k-points) to 99 s (9 k-points, bands at 16 k-points) on 16 vCPUs, summing to 3.6 min.", "Our DFT code, r²SCAN single point with band energies (24 atoms, 3×3×3 k-mesh, bands at 1 k-point): 15 s on 4 vCPUs (AMD EPYC).", "Our DFT code, HSE06 single point with band energies (24 atoms, 3×3×3 k-mesh, bands at 3 k-points): 5.0 min on 16 vCPUs (Intel Xeon).", "Our DFT code, HSE06 single point, 3 runs (48 atoms, 4 k-points, cell with vacuum): 9.9 to 66 min each on 16 vCPUs (AMD EPYC), summing to 93 min.", "Together these used 34 vCPU-hours.", "These runs were for 3 cuts of its faces together."]}}